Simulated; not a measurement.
{"formula": "Ga2AsP", "space_group": "R3m", "property": "point defect", "of": {"defect": "Mg on Ga's site", "site": ["Ga", "3a", 0, 0, 0.4952]}, "method": {"name": "DD-RSH-CAM supercell at one k-point, with the atoms held where r²SCAN left them after a search in PBEsol, and corrected for its size", "program": "VASP 6.6.1, with our DFT code for the band gap and the permittivities, and pydefect 0.10.1 for the correction", "known_error": "Four deep acceptors' levels were 0.4 to 1.2 eV deeper than measured."}, "notes": ["Only the nearest neighbours are listed, so longer bonds may be left out.", "A shallow level's depth isn't the hybrid's own, since the model takes its mass and permittivity from the study in r²SCAN.", "The remaining notes are on the crystal's structure and ground state.", "The gap in r²SCAN is typically 20 to 30% too narrow, by our tests."], "caution": "Some of these results are doubtful; see the notes after them.", "values": {"host_band_gap_eV": 1.92, "stable_charges": [0, -1], "transition_levels": [{"charges": "0/-1", "above_valence_band_eV": 0.04, "below_conduction_band_eV": 1.88, "kind": "shallow acceptor"}]}, "structure": {"cell": {"a": 3.93, "c": 19.261}, "sites": [["Ga", "3a", 0, 0, 0], ["Ga", "3a", 0, 0, 0.4952], ["As", "3a", 0, 0, 0.6224], ["P", "3a", 0, 0, 0.1226]], "relaxed_in": "r²SCAN", "starting_structure": "a calculated one from the Materials Project"}, "ground_state": {"method": "r²SCAN", "program": "our DFT code", "energy_above_hull_meV_per_atom": 10, "magnetic_order": "none"}, "notes_on_the_results": {"notes": ["Charges from +1 to −1 were calculated, in a supercell of 48 atoms whose images lie 10.4 Å apart. There, at one mean-value k-point, away from Γ, VASP relaxed eight defect structures with PBEsol, and then, with r²SCAN, the best at each charge that the defect held. A relaxation stops, often at its first step in the second functional, once it is predicted to gain under 4 meV more in the first or 8 meV in the second, and that gain is counted. One that runs out of steps may have up to 50 meV left. The size correction (after Kumagai and Oba) uses a static permittivity of 12.3 to 12.4 by axis. Of two sites it is on the one that is lowest at a charge of −1, by 0.33 eV in PBEsol. Its other charges were started only there, and on another site its levels may differ.", "VASP then ran DD-RSH-CAM on two of the defect's structures and on the perfect cell, with the atoms held. Those are the states that were stable in r²SCAN or might become so, and the hybrid hasn't tested any other charge. The valence-band top is the perfect cell's highest level, moved by r²SCAN's step from its k-point to the true top, and the gap of 1.9 eV is DD-RSH-CAM's by our DFT code. DD-RSH-CAM's share of exact exchange falls from 100% at short range to 10% at long range, which is the inverse of the crystal's electronic permittivity, and is half way between at 0.4 Å.", "As the Fermi level rises through the gap, the defect's charge goes from 0 to −1. (0/−1) is shallow: no deeper state of its hole was found, and a hydrogen-like model with a calculated band mass of 0.45 free-electron masses binds it by roughly 0.04 eV. No positive state was found to be stable in the gap.", "Counting from the valence-band top, the study from r²SCAN's energies, in HSE06's gap of 1.9 eV, has (0/−1) shallow, about 0.04 eV from the valence-band top by a hydrogen-like model.", "At a charge of −1, it has 3 P at 2.47 Å and 1 As at 2.53 Å, where Ga had 3 P at 2.39 Å and 1 As at 2.45 Å.", "In DD-RSH-CAM some of the charge is in a band at a charge of 0, so that state is left out.", "These further numbers aren't settled. A state at a charge of 0 isn't counted, since some of the charge is in a band. If it is counted, then by DD-RSH-CAM's own states, at 0 and −1, (0/−1) lies 0.19 eV above the valence-band top. The energy of so spread a hole depends on the cell. At its one k-point, the perfect crystal's highest filled level lies 0.19 eV below the valence-band top, and the hole gains up to 0.18 eV by exchange with itself.", "The remaining notes are on the crystal's structure and ground state.", "Another structure of this formula, one from Alexandria in space group I-42d, lies 6 meV per atom below the crystal."]}, "run_times": {"this_property": ["Our DFT code, r²SCAN DFPT permittivity and Born charges with their ground state (4 atoms, 256 k-points, 864-point k-mesh for the density and further k-points of its own for the field's response): 62 s on 4 vCPUs (AMD EPYC).", "Our DFT code, RPA@r²SCAN dielectric matrix at one q-point with its ground state (4 atoms, 4 k-points, 771 empty bands, 150 eV screening cutoff): 8 s on 4 vCPUs (AMD EPYC).", "Our DFT code, DD-RSH-CAM single point (4 atoms, 196 k-points): 28 s on 16 vCPUs (Intel Xeon).", "Our DFT code, DD-RSH-CAM's screened stand-in single point with band energies (4 atoms, 196 k-points, bands at 1 k-point): 35 s on 16 vCPUs (Intel Xeon).", "Our DFT code, r²SCAN single point (4 atoms, 108 k-points): 2 s on 4 vCPUs (AMD EPYC 9R45).", "Our DFT code, HSE06 single point with band energies (4 atoms, 196 k-points, bands at 1 k-point): 16 s on 16 vCPUs (AMD EPYC).", "Our DFT code, r²SCAN single point with band energies (4 atoms, 256 k-points, bands at 4 k-points): 5 s on 4 vCPUs (Intel Xeon 6975P-C).", "Our DFT code, r²SCAN DFPT Γ-point phonons, permittivity and Born charges with their ground state (4 atoms, 256 k-points, 864-point k-mesh for the density and further k-points of its own for the field's response): 1.8 min on 4 vCPUs (AMD EPYC).", "pydefect, finite-size charge corrections, 8 runs: 2 to 3 s each on 4 vCPUs, summing to 20 s.", "Its runs, timed or not, include those on the perfect crystal, and the semilocal search for the defect's structures."]}}